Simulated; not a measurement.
{"formula": "Y8IrGa2", "space_group": "C2/m", "property": "magnetic ground state among collinear orders", "method": {"name": "r²SCAN", "program": "dft", "known_error": "On metals with no moment on V to Ni or in an f shell in our tests, it told rightly whether a magnet has a net moment or is an antiferromagnet in 4 of 7, gave moments to 7 of 18 that have no magnetic order, and made weak magnets' moments several times too large. Its competing phases and elements may have used any of our builds. Put on one zero, their energies agreed within 0.13 meV per atom in nine of ten, but about one magnetic run in fifty ended in another state."}, "notes": ["The values leave out spin–orbit coupling."], "structure": {"cell": {"a": 18.785, "b": 4.933, "c": 6.58, "beta": 104.09}, "sites": [["Y", "4i", 0.0878, 0, 0.4473], ["Y", "4i", 0.1539, 0, 0.9844], ["Y", "4i", 0.2882, 0, 0.6714], ["Y", "4i", 0.4728, 0, 0.2082], ["Ir", "2a", 0, 0, 0], ["Ga", "4i", 0.3158, 0, 0.2465]], "relaxed_in": "r²SCAN", "starting_structure": "a calculated one from the Alexandria database"}, "values": {"magnetic_order": "none", "kind_of_order_is_decided_in_this_method": true, "net_moment_μB_per_formula_unit": 0.0}, "ground_state": {"method": "r²SCAN", "program": "dft", "energy_above_hull_meV_per_atom": 73}, "notes_on_the_results": {"notes": ["No lower state came from starting with parallel or opposed spins. The first, coarse run had moments, which died in the relaxation."]}}